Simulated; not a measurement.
{"formula": "TiO2", "space_group": "P4_2/mnm", "property": "relaxed structure and ground state", "method": {"name": "PBEsol", "program": "VASP 6.6.1", "in_general": "The crystal is relaxed with density functional theory in VASP, a plane-wave PAW code, using PBEsol, a GGA functional, with spin. DFT starts from a learned potential's guess (PET-MAD or PET-OMat) where that lies near the starting structure, and from the starting structure too where the guess goes far. A few collinear magnetic orders are tried wherever a moment survives, and the relaxation keeps the starting symmetry unless such an order lowers it. All this is at 0 K, for perfectly ordered crystals, without zero-point energy, spin–orbit coupling, a Hubbard U or long-range dispersion forces. VASP gives the energies, forces and stresses, and our own optimiser moves the atoms and the cell, with the stress corrected for the finite cutoff."}, "structure": {"cell": {"a": 4.591, "c": 2.938}, "sites": [["Ti", "2a", 0, 0, 0], ["O", "4f", 0.3044, 0.3044, 0]], "relaxed_in": "PBEsol", "starting_structure": "a measured one from the Crystallography Open Database", "before_relaxation": {"space_group": "P4_2/mnm", "cell": {"a": 4.592, "c": 2.957}, "sites": [["Ti", "2a", 0, 0, 0], ["O", "4f", 0.305, 0.305, 0]]}}, "values": {"volume_Å3_per_atom": 10.32, "density_g_per_cm3": 4.28, "formation_energy_eV_per_atom": -3.118, "band_gap_eV": 1.86, "least_direct_gap_eV": 1.86, "magnetic_order": "none"}, "measured": ["Measured at 300 K: a = 4.592 Å and c = 2.957 Å (Swope et al., American Mineralogist 80, 448, 1995; COD 9001681). The relaxed volume is 0.7% smaller. In the measured cell, the relaxed fractional coordinates put every atom within 0.01 Å of its measured place."], "notes_on_the_results": {"notes": ["Relaxed TiO₂: space group P4_2/mnm, 6 atoms in the primitive cell, 10.32 Å³ per atom, 4.28 g/cm³", "Neighbours: Ti has 6 O (4 at 1.94 and 2 at 1.98 Å) [TiO₆ octahedron, angles 82 to 98°]. O has 3 Ti (2 at 1.94 and 1 at 1.98 Å). The shortest Ti–Ti distance is 2.94 Å.", "Formation energy: −3.118 eV per atom, from ω-Ti (space group P6/mmm; PBEsol puts this form 14 meV per atom lower than hcp Ti) and O₂ molecules.", "Magnetism: no moments survive from a start with parallel spins.", "Band gap (PBEsol): 1.86 eV, direct, at Γ."]}, "run_times": {"this_calculation": ["VASP, PBEsol single point, 2 runs (6 atoms): 18 s (300 k-points) and 19 s (72 k-points, spin-polarised, light settings) on 16 vCPUs (AMD EPYC).", "The learned potential PET-OMat, finite-difference Hessian to precondition DFT's relaxation (6 atoms): 11 s on 4 vCPUs (AMD EPYC).", "VASP, PBEsol relaxation (6 atoms, 72 k-points, 3 steps): 21 s on 16 vCPUs (AMD EPYC).", "VASP, PBEsol single point with band energies (6 atoms, 144 k-points, bands at 119 k-points): 26 s on 16 vCPUs (AMD EPYC).", "Together these used 23 vCPU-minutes."]}}